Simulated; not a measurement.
{"material": "amorphous SiO₂/largely crystalline HfO₂ with an oxide layer of 75% Y and 25% Ti", "family": "dipole layers between amorphous silica and largely crystalline hafnia", "design": {"dopant": "Ti", "codopant": "Y", "share": 75}, "added_cations_1e14_per_cm2": {"Ti": 1.81, "Y": 5.44}, "method": "Learned potentials made this structure. NEP89 quenched the two films, and PET-MAD relaxed them, and then, with every mass set to 25 u, melted the middle of the stack at 5000 K, held it at 3200 K for 4.5 ps, cooled it to 1400 K in 9 ps and then to 100 K, and relaxed it. r²SCAN at 500 eV (PAW, Γ point, dipole correction) then relaxed it for up to 12 steps, towards 0.12 eV/Å. Atoms tagged 0 stayed where the potentials put them, and those tagged 2 moved as one body. The undoped stacks' and crystalline oxides' values were calculated beforehand in the DFT code, with the same PAW files. A threshold shift is the vacuum step of a blank, which is the same stack with a layer of HfO₂, less this stack's.", "check_against_measurements": "This method missed its check: for six elements, differences between mean shifts were 0.32 V off, where 0.25 was allowed and predicting no change gives 0.44. That supports a large change's direction, and not its size. The other quantities are unchecked. Measured with Ti alone, in other stacks: about +0.25 V for 1 nm of its oxide (Maeng et al., Applied Physics Letters 96, 082905, 2010). Measured with Y alone, in other stacks: −0.14 V for 0.1 nm of its oxide, and −0.22 V for 0.7 nm (Zheng et al., IEEE Transactions on Electron Devices, 2022).", "limits": "There is no silicon channel, gate metal or fixed charge, and the layer was put at the interface by hand. The potentials have no explicit long-range electrostatics. PET-MAD's energies favour large dipoles more than r²SCAN's do, so it probably exaggerates differences between layers. The slab's free faces can set its gap. The melt's height is fixed by an assumed volume for each oxide, which the added thickness mostly repeats.", "note": "This is one small glass. Its step scatters from glass to glass by 0.6 to 1.2 V, depending on the layer, so only the mean of many is a prediction. A state's shares are as the DFT code divides it among the atoms, and another division would give other shares.", "zero_of_the_shifts": "The blank only adds HfO₂ to HfO₂, which should shift nothing, yet its vacuum step lies 0.26 ± 0.05 V from that of the stack with no layer, for an unknown cause. So the zero of these shifts is unsure by about that much, and those from the blank were mostly more negative than the measured ones. This layer's mean shift is negative from the blank and positive from the stack with no layer, so the calculation doesn't show which way it moves a threshold.", "threshold_shift_of_all_cells_V": {"mean": -0.217, "standard_error": 0.07, "cells": 128, "mean_from_the_stack_with_no_layer": 0.047}, "r2SCAN": {"vacuum_step_hafnia_less_silica_eV": -1.169, "slab_gap_eV": 3.247, "highest_filled_state_shares": {"Si": 0.0, "O": 0.94, "Hf": 0.05, "Y": 0.0, "Ti": 0.0}, "lowest_empty_state_shares": {"Si": 0.0, "O": 0.22, "Hf": 0.09, "Y": 0.01, "Ti": 0.68}, "threshold_shift_V": -0.672, "largest_force_left_eV_per_angstrom": 0.064, "dopants": {"Ti": {"effective_coordination_number": 4.59, "oxygen_bond_angstrom": 1.885, "share_of_its_oxygens_on_Si": 0.1, "share_of_its_oxygens_on_Hf": 0.8}, "Y": {"effective_coordination_number": 5.47, "oxygen_bond_angstrom": 2.27, "share_of_its_oxygens_on_Si": 0.52, "share_of_its_oxygens_on_Hf": 0.52}}, "Si_O_Si_bridges": 40, "oxygens_on_one_Si": 16, "O_O_bonds": 0}, "structure_from_the_learned_potentials": {"cell_angstrom": [10.5, 10.5, 29.0], "elements": "Si O O O O Si Si O O O Si O Si O O Si Si O Si Si O O O O O O O Si O O Si O O O O O O O Si O Si Si O O Si O Si O O O O Si O O O O Si O O O Si O O Si O O Si O O Si Si Si O O O O Hf O O Hf Hf O O O O O Hf O O O O O Hf O O O Hf O O O O O O Hf O O Hf Hf Hf O O O O O Hf O O Hf Hf Hf O O Hf O O Hf O O O O Hf Hf O O Hf O Hf O Hf Hf O Hf Hf O Y Y O O O Ti O O Y O O Y O O Y O Y Ti O O O", "tags": "111110100100100011010101010011010011110010011010100100100001111001011011112111211211121112121122212211112122121221111112222221212122112222122222111111111111111111111", "positions_angstrom": [[7.898, 3.62, 16.009], [5.22, 3.812, 11.068], [1.796, 8.104, 11.032], [9.792, 7.661, 15.659], [8.349, 7.693, 13.139], [1.683, 9.349, 5.809], [9.556, 6.037, 9.405], [3.358, 4.165, 8.404], [4.925, 0.256, 5.566], [9.255, 6.525, 10.895], [9.61, 0.079, 5.993], [5.833, 0.377, 8.033], [4.472, 2.351, 11.12], [0.012, 7.313, 8.685], [5.95, 8.423, 5.237], [5.747, 9.278, 8.303], [8.944, 2.988, 9.625], [5.614, 1.133, 10.916], [7.364, 8.308, 6.081], [6.729, 4.04, 11.703], [2.105, 6.207, 7.652], [3.773, 2.013, 12.504], [8.967, 1.576, 5.815], [6.859, 3.082, 12.954], [4.511, 8.769, 7.358], [5.56, 9.096, 9.901], [7.072, 8.589, 7.664], [4.584, 9.181, 5.763], [9.75, 1.814, 10.482], [3.52, 9.976, 11.393], [1.116, 0.447, 8.114], [2.516, 4.521, 13.718], [8.209, 4.13, 6.505], [3.106, 8.949, 5.086], [0.052, 5.449, 20.262], [2.171, 0.298, 18.087], [7.757, 3.602, 10.526], [5.9, 9.687, 12.526], [8.014, 2.541, 6.737], [8.266, 6.064, 8.405], [8.655, 6.26, 12.4], [0.682, 6.831, 7.28], [0.907, 7.991, 6.202], [0.9, 10.43, 11.956], [5.176, 10.082, 11.131], [1.533, 2.036, 8.099], [10.254, 1.196, 11.942], [8.243, 2.182, 8.309], [1.741, 5.506, 10.357], [2.145, 10.183, 7.12], [6.48, 2.259, 6.329], [1.945, 9.709, 10.937], [10.131, 0.107, 7.55], [10.202, 5.732, 6.624], [10.389, 1.394, 18.045], [7.892, 6.78, 5.912], [8.597, 5.654, 6.856], [3.987, 2.076, 7.139], [8.492, 9.428, 5.673], [7.098, 5.615, 12.161], [2.933, 8.369, 15.243], [3.711, 6.598, 9.694], [9.879, 4.358, 9.33], [5.31, 1.259, 6.77], [0.48, 10.253, 5.115], [3.496, 2.102, 9.83], [3.064, 2.584, 8.337], [1.485, 10.291, 9.531], [3.456, 6.615, 12.381], [2.675, 5.5, 8.972], [2.687, 6.75, 10.971], [3.306, 5.861, 13.842], [8.012, 0.39, 17.992], [3.737, 5.364, 20.219], [1.886, 9.307, 22.101], [5.277, 0.346, 17.757], [6.895, 9.358, 17.28], [4.907, 5.9, 14.34], [8.884, 9.307, 22.099], [5.603, 5.357, 16.146], [3.71, 9.523, 18.494], [3.636, 8.981, 23.913], [5.606, 8.495, 18.633], [7.303, 2.561, 19.869], [10.449, 2.668, 20.121], [1.881, 1.334, 21.899], [9.064, 1.171, 16.473], [3.372, 7.967, 19.739], [1.849, 5.561, 18.243], [5.385, 4.055, 22.099], [5.107, 5.805, 18.01], [8.886, 4.059, 22.103], [1.704, 6.785, 19.822], [2.977, 1.478, 15.753], [3.634, 1.288, 23.854], [0.134, 6.54, 23.864], [3.636, 10.42, 22.383], [9.291, 5.806, 17.944], [7.135, 6.539, 23.859], [1.886, 4.059, 22.098], [0.058, 0.071, 20.325], [7.775, 5.226, 15.747], [3.679, 0.345, 20.191], [5.728, 1.421, 19.823], [0.137, 3.729, 23.912], [7.14, 0.032, 20.321], [5.384, 7.834, 23.489], [0.134, 10.422, 22.384], [5.283, 6.826, 19.769], [7.133, 3.729, 23.914], [4.345, 8.796, 14.52], [0.134, 8.982, 23.912], [8.882, 1.335, 21.902], [2.102, 2.878, 18.508], [3.483, 4.36, 18.398], [1.856, 9.3, 14.445], [4.782, 2.747, 18.569], [8.886, 1.309, 19.778], [9.054, 6.828, 19.702], [8.884, 7.835, 23.49], [8.886, 6.586, 21.905], [3.636, 6.539, 23.861], [5.384, 2.583, 23.489], [5.382, 1.334, 21.903], [0.134, 1.289, 23.856], [1.523, 1.322, 19.789], [7.133, 8.98, 23.914], [8.492, 2.523, 14.963], [5.382, 6.582, 21.906], [8.236, 8.083, 18.072], [8.885, 2.584, 23.488], [1.884, 7.836, 23.493], [3.977, 4.107, 16.425], [7.12, 6.125, 20.121], [0.135, 5.174, 22.39], [5.386, 9.305, 22.097], [3.636, 5.172, 22.388], [7.135, 1.288, 23.86], [4.742, 2.047, 16.539], [7.135, 5.171, 22.387], [1.883, 6.586, 21.908], [1.885, 2.584, 23.485], [7.136, 10.422, 22.386], [3.634, 3.73, 23.913], [6.159, 7.77, 13.724], [0.519, 3.93, 14.086], [7.988, 10.171, 15.471], [6.289, 3.394, 16.14], [6.71, 7.532, 15.974], [1.378, 1.483, 16.717], [5.417, 1.055, 14.951], [2.565, 6.815, 14.93], [10.067, 9.274, 14.2], [0.196, 7.958, 19.605], [0.443, 2.318, 12.808], [3.532, 0.404, 13.858], [3.132, 8.59, 16.824], [8.628, 3.144, 17.35], [0.08, 3.981, 18.358], [9.619, 5.314, 13.237], [7.111, 1.102, 13.543], [8.584, 6.89, 16.598], [9.086, 0.394, 12.763], [0.234, 0.458, 15.627], [0.679, 3.118, 16.194]]}, "structure_after_r2SCAN": {"cell_angstrom": [10.5, 10.5, 29.0], "elements": "Si O O O O Si Si O O O Si O Si O O Si Si O Si Si O O O O O O O Si O O Si O O O O O O O Si O Si Si O O Si O Si O O O O Si O O O O Si O O O Si O O Si O O Si O O Si Si Si O O O O Hf O O Hf Hf O O O O O Hf O O O O O Hf O O O Hf O O O O O O Hf O O Hf Hf Hf O O O O O Hf O O Hf Hf Hf O O Hf O O Hf O O O O Hf Hf O O Hf O Hf O Hf Hf O Hf Hf O Y Y O O O Ti O O Y O O Y O O Y O Y Ti O O O", "tags": "111110100100100011010101010011010011110010011010100100100001111001011011112111211211121112121122212211112122121221111112222221212122112222122222111111111111111111111", "positions_angstrom": [[7.558, 3.479, 15.939], [5.101, 3.76, 11.025], [1.65, 8.077, 11.018], [9.493, 7.52, 15.622], [8.127, 7.64, 13.091], [1.683, 9.349, 5.809], [9.541, 6.038, 9.412], [3.358, 4.165, 8.404], [4.925, 0.256, 5.566], [9.171, 6.538, 10.885], [9.61, 0.079, 5.993], [5.833, 0.377, 8.033], [4.377, 2.294, 11.133], [0.012, 7.313, 8.685], [5.95, 8.423, 5.237], [5.747, 9.278, 8.303], [8.896, 2.988, 9.637], [5.529, 1.067, 10.983], [7.364, 8.308, 6.081], [6.61, 3.991, 11.652], [2.105, 6.207, 7.652], [3.632, 1.934, 12.484], [8.967, 1.576, 5.815], [6.704, 3.02, 12.891], [4.511, 8.769, 7.358], [5.505, 9.075, 9.885], [7.072, 8.589, 7.664], [4.584, 9.181, 5.763], [9.678, 1.807, 10.493], [3.401, 9.913, 11.351], [1.116, 0.447, 8.114], [2.357, 4.435, 13.442], [8.209, 4.13, 6.505], [3.106, 8.949, 5.086], [-0.395, 5.354, 20.131], [1.789, 0.203, 17.941], [7.663, 3.58, 10.489], [5.726, 9.562, 12.512], [8.014, 2.541, 6.737], [8.266, 6.064, 8.405], [8.485, 6.228, 12.345], [0.682, 6.831, 7.28], [0.907, 7.991, 6.202], [0.803, 10.44, 11.934], [5.055, 10.012, 11.121], [1.533, 2.036, 8.099], [10.093, 1.143, 11.955], [8.243, 2.182, 8.309], [1.698, 5.493, 10.323], [2.145, 10.183, 7.12], [6.48, 2.259, 6.329], [1.815, 9.678, 10.924], [10.131, 0.107, 7.55], [10.202, 5.732, 6.624], [10.041, 1.271, 17.908], [7.892, 6.78, 5.912], [8.597, 5.654, 6.856], [3.987, 2.076, 7.139], [8.492, 9.428, 5.673], [6.949, 5.572, 12.08], [2.634, 8.214, 15.138], [3.66, 6.631, 9.7], [9.838, 4.354, 9.368], [5.31, 1.259, 6.77], [0.48, 10.253, 5.115], [3.467, 2.037, 9.805], [3.064, 2.584, 8.337], [1.418, 10.261, 9.514], [3.364, 6.64, 12.343], [2.675, 5.5, 8.972], [2.592, 6.764, 10.941], [3.14, 5.753, 13.716], [7.608, 0.278, 17.867], [3.263, 5.255, 20.071], [1.4, 9.219, 21.965], [4.875, 0.235, 17.656], [6.492, 9.243, 17.185], [4.714, 5.741, 14.233], [8.398, 9.219, 21.963], [5.286, 5.221, 16.078], [3.302, 9.416, 18.38], [3.15, 8.893, 23.778], [5.191, 8.377, 18.514], [6.818, 2.475, 19.741], [9.98, 2.569, 19.977], [1.395, 1.246, 21.763], [8.717, 1.007, 16.372], [2.927, 7.865, 19.614], [1.416, 5.47, 18.081], [4.899, 3.968, 21.963], [4.687, 5.697, 17.894], [8.4, 3.971, 21.967], [1.255, 6.679, 19.679], [2.638, 1.378, 15.62], [3.148, 1.2, 23.718], [-0.352, 6.452, 23.728], [3.15, 10.332, 22.247], [8.85, 5.69, 17.853], [6.649, 6.451, 23.723], [1.4, 3.971, 21.962], [-0.43, -0.018, 20.186], [7.447, 5.08, 15.651], [3.21, 0.239, 20.069], [5.249, 1.331, 19.706], [-0.349, 3.641, 23.777], [6.655, -0.058, 20.178], [4.898, 7.747, 23.353], [-0.352, 10.334, 22.248], [4.824, 6.715, 19.64], [6.647, 3.641, 23.779], [4.059, 8.671, 14.456], [-0.352, 8.895, 23.776], [8.396, 1.247, 21.767], [1.683, 2.791, 18.435], [3.051, 4.272, 18.232], [1.55, 9.113, 14.327], [4.325, 2.644, 18.435], [8.412, 1.251, 19.644], [8.603, 6.732, 19.59], [8.398, 7.747, 23.354], [8.4, 6.498, 21.769], [3.15, 6.451, 23.725], [4.898, 2.496, 23.353], [4.896, 1.246, 21.767], [-0.352, 1.201, 23.72], [1.058, 1.199, 19.641], [6.647, 8.892, 23.778], [8.106, 2.343, 14.916], [4.896, 6.494, 21.77], [7.829, 7.985, 17.979], [8.399, 2.496, 23.353], [1.398, 7.748, 23.357], [3.63, 4.003, 16.268], [6.658, 6.017, 19.998], [-0.351, 5.086, 22.254], [4.9, 9.218, 21.961], [3.15, 5.085, 22.252], [6.649, 1.2, 23.724], [4.393, 1.933, 16.427], [6.649, 5.083, 22.252], [1.397, 6.498, 21.772], [1.399, 2.496, 23.349], [6.65, 10.334, 22.25], [3.148, 3.642, 23.777], [5.913, 7.653, 13.657], [0.382, 3.944, 14.036], [7.696, 9.994, 15.351], [5.956, 3.266, 16.119], [6.364, 7.401, 15.892], [1.027, 1.386, 16.584], [5.133, 0.928, 14.87], [2.35, 6.631, 14.839], [9.751, 9.132, 14.152], [-0.248, 7.847, 19.465], [0.215, 2.247, 12.893], [3.254, 0.282, 13.781], [2.76, 8.454, 16.721], [8.284, 3.0, 17.282], [-0.318, 3.891, 18.242], [9.435, 5.282, 13.197], [6.857, 0.996, 13.44], [8.218, 6.786, 16.507], [8.89, 0.304, 12.676], [-0.094, 0.343, 15.513], [0.344, 3.045, 16.085]]}, "run_times": ["melt and quench of 2 cells with the learned potential PET-MAD, 64 runs (165 atoms): 2,120 to 9,281 s each on 4 vCPUs (AMD EPYC, Intel Xeon).", "r²SCAN relaxation, 128 runs (165 atoms): 113 to 1,138 s each on 16 vCPUs (AMD EPYC, Intel Xeon).", "HSE06 single point, 4 runs (165 atoms): 720 to 931 s each on 16 vCPUs (Intel Xeon)."]}